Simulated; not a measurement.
{"formula": "CdAl4Sb4S", "space_group": "R3m", "property": "self-trapping of a carrier as a small polaron", "of": {"carrier": "electron"}, "method": {"name": "r²SCAN+rVV10 supercell at one k-point, searched from several distortions in PBEsol, with the carrier's self-interaction avoided by taking its energy from an orbital of the distorted, neutral cell and its forces from a run with a twentieth of it, and corrected for the cell's size", "program": "VASP 6.6.1, with our DFT code for the permittivities, and pydefect 0.10.1 for the correction", "known_error": "In 34 cases in oxides and halides, of which only three were free holes, it agreed with measurement on whether a carrier traps itself."}, "notes": ["A starting distortion around a single atom was calculated for Al and Cd, and for no other element. A lower state may have been missed, since the starting structures covered three of the four sites of Al.", "Only a few of the crystal's bonds and sites were distorted, so a trap elsewhere isn't ruled out.", "The values leave out spin–orbit coupling.", "The remaining notes are on the crystal's structure and ground state.", "Without spin–orbit coupling, a narrow gap in r²SCAN+rVV10 of a compound of Sb, Te, Hg or Tl can be too wide as well as too narrow.", "With spin–orbit coupling a gap in r²SCAN+rVV10 is usually too narrow, so it needn't be nearer the real one than the gap without."], "structure": {"cell": {"a": 4.325, "c": 52.529}, "sites": [["Cd", "3a", 0, 0, 0], ["Al", "3a", 0, 0, 0.1961], ["Al", "3a", 0, 0, 0.3936], ["Al", "3a", 0, 0, 0.5973], ["Al", "3a", 0, 0, 0.7948], ["Sb", "3a", 0, 0, 0.1452], ["Sb", "3a", 0, 0, 0.5465], ["Sb", "3a", 0, 0, 0.744], ["Sb", "3a", 0, 0, 0.9475], ["S", "3a", 0, 0, 0.3504]], "relaxed_in": "r²SCAN+rVV10", "starting_structure": "a calculated one, made by putting other elements into a structure from the Materials Project or the Crystallography Open Database and relaxing it with the learned potential PET-OMat"}, "values": {"trapping_energy_eV": 0.0}, "ground_state": {"method": "r²SCAN+rVV10", "program": "our DFT code", "energy_above_hull_meV_per_atom": 16, "magnetic_order": "none"}, "notes_on_the_results": {"notes": ["The supercell has 70 atoms, and its images lie 11.4 Å apart. In that cell, at one mean-value k-point, away from Γ, VASP relaxed four starting distortions with PBEsol, in which none bound the electron, and then the likeliest of them with r²SCAN+rVV10. In r²SCAN+rVV10, at that k-point, the undistorted cell's lowest empty orbital is 45% on Al, 39% on Sb, 9% on Cd and 6% on S, counting only what lies within spheres about the atoms, which would miss much of it if it is s-like.", "No self-trapped electron was found. Held on a single Cd (one with 3 S and 1 Sb neighbours), it costs 0.67 eV more than a free electron at the conduction-band bottom, and is on the verge of spreading out. So the trapping energy is given as 0. A large polaron, wider than the cell, isn't ruled out."]}, "run_times": {"this_property": ["Our DFT code, r²SCAN single point, 2 runs (10 atoms): 10 s (49 k-points) and 15 s (169 k-points) on 4 vCPUs (AMD EPYC).", "Our DFT code, r²SCAN single point with band energies, 2 runs (10 atoms, 49 k-points): 8 s (bands at 3 k-points) and 13 s (bands at 28 k-points) on 4 vCPUs (AMD EPYC).", "Our DFT code, r²SCAN DFPT Γ-point phonons, permittivity and Born charges with their ground state (10 atoms, 100 k-points, 200-point k-mesh for the density and further k-points of its own for the field's response): 5.7 min on 4 vCPUs (Intel Xeon 6975P-C).", "pydefect, finite-size charge corrections: 6 s on 4 vCPUs (Intel Xeon)."]}}